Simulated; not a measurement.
{"formula": "AlAs", "space_group": "P6_3mc", "property": "effective masses", "method": {"name": "r²SCAN without spin–orbit coupling or phonons, as the bare bands' conductivity masses, averaged over each edge's carriers at 300 K", "program": "The DFT code and BoltzTraP2 26.3.1", "known_error": "In our tests against HSE06 with spin–orbit coupling, r²SCAN's mean masses were 8% off for the electrons of 12 semiconductors and 13% off for the holes of nine, which were mostly too light."}, "notes": ["A carrier's mass is the harmonic mean over directions.", "The distance to the next band is the least at one k-point, among the states within 0.1 eV of the edge.", "Spin–orbit coupling splits a degenerate valence top, and can make the holes' density-of-states mass lighter.", "Coordinates of k are in the reciprocal axes of the conventional cell.", "The remaining notes are on the crystal's structure and ground state.", "The gap in r²SCAN is typically 20 to 30% too narrow, by our tests."], "structure": {"cell": {"a": 4.007, "c": 6.586}, "sites": [["Al", "2b", "1/3", "2/3", 0], ["As", "2b", "1/3", "2/3", 0.3744]], "relaxed_in": "r²SCAN", "starting_structure": "a calculated one from the Alexandria database"}, "values": {"electron_mass_mₑ": 0.32, "electron_masses_by_direction_mₑ": {"in the ab plane": 0.33, "along c": 0.29}, "electron_density_of_states_mass_mₑ": 2.1, "effective_density_of_conduction_states_at_300_K_per_cm3": 7.9e+19, "conduction_bottom_at": "near k = (0.5, 0, 0.38)", "distance_to_the_next_conduction_band_eV": 0.17, "hole_mass_mₑ": 0.82, "hole_masses_by_direction_mₑ": {"in the ab plane": 0.73, "along c": 1.1}, "hole_density_of_states_mass_mₑ": 1.3, "effective_density_of_valence_states_at_300_K_per_cm3": 3.8e+19, "valence_top_at": "Γ", "distance_to_the_next_valence_band_eV": 0.0}, "measured": ["Measured on AlAs (F-43m): electron mass 0.71 m_e (low temperature).", "Measured on AlAs (zincblende, F-43m): electron mass 0.35 m_e (300 K).", "Measured on AlAs (zincblende, F-43m): electron mass 0.35 m_e (X minimum).", "Measured on AlAs (zinc blende, F-43m): electron mass 0.71 m_e (density-of-states)."], "ground_state": {"method": "r²SCAN", "program": "dft", "energy_above_hull_meV_per_atom": 6, "magnetic_order": "none"}, "notes_on_the_results": {"notes": ["Two bands meet at the valence top.", "The remaining notes are on the crystal's structure and ground state.", "The crystal lies 6 meV per atom above another structure of this formula, a measured one (COD 1540257) in space group F-43m."]}, "run_times": {"this_property": ["r²SCAN single point with band energies, 7 runs (4 atoms, 144 k-points): from 4 s (bands at 1 k-point) to 7 s (bands at 320 k-points) on 4 vCPUs (AMD EPYC), summing to 42 s.", "BoltzTraP2, band interpolation and Boltzmann transport (4 atoms, 5 bands, 624 irreducible k-points): 57 s on 4 vCPUs (Intel Xeon).", "Together these used 6.6 vCPU-minutes."]}}